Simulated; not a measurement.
{"formula": "FrRbS2", "space_group": "Imm2", "property": "electric field gradients and quadrupole couplings", "method": {"name": "r²SCAN+rVV10", "program": "dft", "known_error": "In our tests on 74 crystals, 83 quadrupole couplings of various elements lay typically 10% from the measured ones, and within 25% four times in five, though small ones can be far off."}, "notes": ["The gradients are for atoms at rest. Vzz is the tensor's principal value of largest size. A coupling is the size of eQVzz/h, for the isotope's tabulated quadrupole moment Q (Stone, IAEA, INDC(NDS)-0833, 2021).", "We haven't compared a gradient at Fr with measurement, so the known error doesn't cover it.", "The values leave out spin–orbit coupling.", "The remaining notes are on the crystal's structure and ground state.", "Nearly all the compounds of Fr from which the hull is built are copies of like elements' compounds, so a missing competing phase is likelier than usual.", "The gap in r²SCAN+rVV10 is typically 20 to 30% too narrow, by our tests."], "values": {"sites": {"Fr": {"Vzz_1e21_V_per_m2": -13.9, "asymmetry": 0.26}, "Rb": {"Vzz_1e21_V_per_m2": 1.8, "asymmetry": 0.15, "Vzz_axis": "along c", "isotope": "87Rb", "quadrupole_coupling_size_MHz": 5.81, "highest_NQR_line_MHz": 2.91}, "S": {"Vzz_1e21_V_per_m2": 27.7, "asymmetry": 0.03, "isotope": "33S", "quadrupole_coupling_size_MHz": 46.4, "highest_NQR_line_MHz": 23.2}}}, "structure": {"cell": {"a": 5.001, "b": 7.412, "c": 8.737}, "sites": [["Fr", "2a", 0, 0, 0], ["Rb", "2a", 0, 0, 0.4766], ["S", "4d", 0, 0.3571, 0.7515]], "relaxed_in": "r²SCAN+rVV10", "starting_structure": "a guess, made by putting other elements into another crystal's structure, with its cell estimated from like compounds, by learned potentials and a fit to DFT's volumes"}, "ground_state": {"method": "r²SCAN+rVV10", "program": "dft", "energy_above_hull_meV_per_atom": 30, "magnetic_order": "none"}, "run_times": {"this_property": ["r²SCAN+rVV10 single point with electric field gradients (4 atoms, 288 k-points): 28 s on 4 vCPUs (Intel Xeon)."]}}